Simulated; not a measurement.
{"formula": "C7H14CuN4S2", "space_group": "P2_1", "property": "effective masses", "method": {"name": "r²SCAN+rVV10 without spin–orbit coupling or phonons, as the bare bands' conductivity masses, averaged over each edge's carriers at 300 K", "program": "The DFT code and BoltzTraP2 26.3.1", "known_error": "We have no test on magnets or on bands as narrow as its electrons' and holes', whose masses depend strongly on the functional, and whose real carriers often hop as small polarons."}, "notes": ["A carrier's mass is the harmonic mean over directions.", "The distance to the next band is the least at one k-point, among the states within 0.1 eV of the edge.", "A density-of-states mass is that of one band with both spins which would hold as many carriers.", "The moments are held in their order, which a real crystal may have lost at 300 K. Another order, even of nearly the same energy, can halve or double a heavy mass.", "Values are capped at 50 mₑ. A heavier mass is only rough, and the interpolation's noise can make it far too light.", "Coordinates of k are in the reciprocal axes of the conventional cell.", "The remaining notes are on the crystal's structure and ground state.", "Without a U, the gap in r²SCAN+rVV10 of a compound with moments on an open d shell can be several times too narrow.", "r²SCAN+rVV10 can choose the wrong magnetic order, or give one to a crystal that really has none."], "caution": "Some of these results are doubtful; see the notes after them.", "values": {"electron_mass_mₑ": "over 50", "electron_masses_by_direction_mₑ": {"at 8° from a": 28, "at 8° from the normal to the ab plane": "over 50", "along b": "over 50"}, "electron_density_of_states_mass_mₑ": 14, "effective_density_of_conduction_states_at_300_K_per_cm3": 1.3e+21, "conduction_bottom_at": "zone-boundary point k = (0.5, 0, 0)", "distance_to_the_next_conduction_band_of_its_spin_eV": 0.0, "distance_to_the_conduction_bottom_of_the_other_spin_eV": 2.97, "hole_mass_mₑ": 4.7, "hole_masses_by_direction_mₑ": {"at 22° from [101]": 2.7, "at 5° from [10−1]": 6.4, "along b": 9.3}, "hole_density_of_states_mass_mₑ": 3.8, "effective_density_of_valence_states_at_300_K_per_cm3": 1.8e+20, "valence_top_at": "near k = (0.14, 0.01, 0.19)", "distance_to_the_next_valence_band_of_its_spin_eV": 0.0, "distance_to_the_valence_top_of_the_other_spin_eV": 0.15}, "structure": {"cell": {"a": 8.028, "b": 6.809, "c": 10.655, "beta": 109.98}, "sites": [["Cu", "2a", 0.1641, -0.0094, 0.4123], ["C", "2a", 0.0764, 0.9567, 0.1134], ["C", "2a", 0.0839, 0.702, 0.805], ["C", "2a", 0.1227, 0.5327, 0.4628], ["C", "2a", 0.1542, 0.3601, 0.8063], ["C", "2a", 0.239, 0.0758, 0.1207], ["C", "2a", 0.3971, 0.0424, 0.2461], ["C", "2a", 0.3991, 0.0081, 0.7126], ["N", "2a", 0.0076, 0.5021, 0.7853], ["N", "2a", 0.0371, 0.4807, 0.5262], ["N", "2a", 0.3231, -0.0187, 0.598], ["N", "2a", 0.3602, 0.1153, 0.364], ["H", "2a", 0.0193, 0.3115, 0.2067], ["H", "2a", 0.0262, 0.4773, 0.9852], ["H", "2a", 0.1008, 0.2116, 0.7882], ["H", "2a", 0.1106, 0.8006, 0.1241], ["H", "2a", 0.1462, 0.7297, 0.7305], ["H", "2a", 0.1841, 0.7145, 0.9049], ["H", "2a", 0.2098, 0.2331, 0.1096], ["H", "2a", 0.2244, 0.3911, 0.7377], ["H", "2a", 0.2461, 0.3713, 0.909], ["H", "2a", 0.2767, 0.0346, 0.0348], ["H", "2a", 0.3368, 0.2635, 0.3545], ["H", "2a", 0.4291, 0.8861, 0.26], ["H", "2a", 0.4705, 0.0997, 0.4473], ["H", "2a", 0.5126, 0.119, 0.2373], ["S", "2a", 0.2421, 0.6029, 0.3744], ["S", "2a", 0.4925, 0.5388, 0.1301]], "relaxed_in": "r²SCAN+rVV10", "starting_structure": "a measured one from the Crystallography Open Database"}, "ground_state": {"method": "r²SCAN+rVV10", "program": "dft", "energy_above_hull_meV_per_atom": 182, "magnetic_order": "ferromagnetic", "kind_of_order_is_decided_in_this_method": false}, "notes_on_the_results": {"notes": ["Electrons, whose edge lies at the zone-boundary point k = (0.5, 0, 0): 28.2 mₑ at 8° from a, 93 at 8° from the normal to the ab plane and 230 along b, with a harmonic mean of 59. Their density-of-states mass, that of one band with both spins which would hold as many carriers as all their valleys do, is 14.3 mₑ. Two bands of one spin meet at the edge. The other spin's edge lies about 2.97 eV higher.", "HSE06 puts the valence top at zone-boundary point k = (0.5, 0, −0.5), so the holes' masses may differ from these.", "The gap of these bands, 1.48 eV, is well under HSE06's, 3.13, but HSE06 can overstate the gaps of such compounds, so either may be the nearer.", "The remaining notes are on the crystal's structure and ground state.", "Its volume ends 6% smaller than in the measured structure from which it began. The calculation leaves out thermal and zero-point expansion.", "The magnetic order is undecided, since the lowest states are too close to rank with confidence.", "The gap depends on the order: in r²SCAN+rVV10 and on the same k-points, another state, with opposed spins and no net moment, has a gap that is 0.05 eV wider."]}, "run_times": {"this_property": ["r²SCAN+rVV10 single point with band energies, 6 runs (56 atoms, 72 k-points, spin-polarised): from 44 s (bands at 2 k-points) to 6.6 min (bands at 320 k-points) on 16 vCPUs (AMD EPYC), summing to 17 min.", "BoltzTraP2, band interpolation and Boltzmann transport (56 atoms, 13 bands, 273 irreducible k-points): 7 s on 4 vCPUs (Intel Xeon).", "Together these used 4.5 vCPU-hours."]}}